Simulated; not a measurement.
{"formula": "Rb2U(PO4)2", "space_group": "P-3", "property": "magnetic ground state among collinear orders", "method": {"name": "r²SCAN+U (U = 1 eV on uranium)", "program": "dft", "known_error": "On oxides and halides of Ce and uranium we have tested it on only two measured magnets, which are too few to give its error."}, "notes": ["The moments are spins alone, and a site's is that within a sphere whose radius is about 0.4 of its atom's shortest bond.", "The values with spin–orbit coupling rest on a further run, with no atom moved and the spins started along c. All the others leave it out. A small change in an actinide's spin doesn't show that the coupling matters little.", "The moments on uranium are the spins alone, without the orbital moment, which opposes the spin and is usually as large or larger. The real moments on uranium, and their order, may be quite different, or they may vanish.", "In our tests on UO₂, CeO₂ and CeF₃, the gap in r²SCAN+U was about 1 to 3 eV too narrow (against the measured gaps in Chen and Kaltsoyannis, J. Phys. Chem. C 126, 11426, 2022; Lukens et al., Chemical Science, 2023; and Itoh et al., Journal of Luminescence, 2009).", "With spin–orbit coupling a gap in r²SCAN+U is usually too narrow, so it needn't be nearer the real one than the gap without."], "caution": "Some of these results are doubtful; see the notes after them.", "structure": {"cell": {"a": 5.388, "c": 9.553}, "sites": [["Rb", "2d", "1/3", "2/3", 0.3524], ["U", "1a", 0, 0, 0], ["P", "2d", "1/3", "2/3", 0.8028], ["O", "2d", "1/3", "2/3", 0.6446], ["O", "6g", 0.0932, 0.3749, 0.86]], "relaxed_in": "r²SCAN+U (U = 1 eV on uranium)", "starting_structure": "a guess, made by putting other elements into another crystal's structure, and relaxing or resizing it with learned potentials"}, "values": {"magnetic_order": "ferromagnetic", "kind_of_order_is_decided_in_this_method": false, "net_moment_μB_per_formula_unit": 2.0, "magnetisation_T": 0.097, "site_moments_μB": {"U": 1.7}, "with_spin_orbit": {"sizes_of_spin_moments_μB": {"U": 1.6}, "net_spin_moment_μB_per_formula_unit": 1.89}, "without_it_on_the_same_k_points": {"sizes_of_spin_moments_μB": {"U": 1.7}, "net_spin_moment_μB_per_formula_unit": 2.0}, "list_of_orders": [{"order": "parallel spins", "energy_meV_per_magnetic_atom": 0}, {"order": "spins opposed in none of the U–U pairs at 5.35 Å, none at 5.39 Å and all at 9.55 Å", "energy_meV_per_magnetic_atom": 0.1}, {"order": "spins opposed in all of the U–U pairs at 5.35 Å, none at 5.39 Å and all at 9.55 Å", "energy_meV_per_magnetic_atom": 0.1}, {"order": "spins opposed in none of the U–U pairs at 5.35 Å, all at 5.39 Å and none at 9.55 Å", "energy_meV_per_magnetic_atom": 0.1}]}, "ground_state": {"method": "r²SCAN+U", "program": "dft", "energy_above_hull_meV_per_atom": 0}, "notes_on_the_results": {"notes": ["By their coarse meshes of k-points, the list's energies can be several meV off.", "The lowest orders that were compared lie within 1 meV per magnetic atom of each other, so in this method the crystal would order only below about 10 K, if at all, unless other pairs of spins couple more strongly.", "The magnetic order is undecided, since the lowest states are too close to rank with confidence. One of them has opposed spins and no net moment, and the values are for another.", "This is the lowest state found from nine collinear starts. The list's distances and energies, per U, are from rougher runs with fewer k-points, on the structure relaxed from parallel spins. With the full k-points, and relaxed only where that promised a gain, the best other state lies within 0.1 meV per U of it. In the rougher runs, an opposed order at +0.4 meV per U has a gap in r²SCAN+U that is 0.09 eV wider than parallel spins'. The list leaves out further states, from +0.2 up.", "An order of the f orbitals strains the crystal by up to 0.9% and shifts atoms by up to 0.03 Å, which is averaged out in the structure that is given.", "The electrons with a U may settle in several states, and this is the lowest that a search found in this cell. The orbitals with a U have less symmetry than the starting structure, and the atoms were free to follow. A run that starts from free atoms' orbitals, with high parallel spins, ends instead in a metal. That lies 35 meV per atom above the lowest state that a search of the orbitals finds, with both on a starting guess that a learned potential had relaxed and DFT hadn't."]}}